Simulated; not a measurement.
{"formula": "NiZr4(PO4)6", "space_group": "Pc", "property": "effective masses", "method": {"name": "r²SCAN+U without spin–orbit coupling or phonons, as the bare bands' conductivity masses, averaged over each edge's carriers at 300 K", "program": "The DFT code and BoltzTraP2 26.3.1"}, "notes": ["A carrier's mass is the harmonic mean over directions.", "The distance to the next band is the least at one k-point, among the states within 0.1 eV of the edge.", "A density-of-states mass is that of one band with both spins which would hold as many carriers.", "The moments are held in their order, which a real crystal may have lost at 300 K. Another order, even of nearly the same energy, can halve or double a heavy mass.", "Values are capped at 50 mₑ. A heavier mass is only rough, and the interpolation's noise can make it far too light.", "These masses can depend strongly on the U, and with the same U two codes differed by a quarter in one of our tests. Real carriers in such a crystal may hop as small polarons, which are left out.", "Coordinates of k are in the reciprocal axes of the conventional cell.", "The remaining notes are on the crystal's structure and ground state.", "In our tests on oxides of divalent Mn or Ni, the gap in r²SCAN with a U was mostly too narrow, by up to 1.8 eV.", "r²SCAN+U can choose the wrong magnetic order, or give one to a crystal that really has none."], "caution": "Some of these results are doubtful; see the notes after them.", "values": {"electron_mass_mₑ": "over 50", "electron_masses_by_direction_mₑ": {"at 16° from the normal to the ab plane": "over 50", "at 16° from a": "over 50", "along b": "over 50"}, "electron_density_of_states_mass_mₑ": 13, "effective_density_of_conduction_states_at_300_K_per_cm3": 1.2e+21, "conduction_bottom_at": "zone-boundary point k = (0, 0.5, 0)", "distance_to_the_next_conduction_band_of_its_spin_eV": 0.0, "distance_to_the_conduction_bottom_of_the_other_spin_eV": 1.69, "hole_mass_mₑ": 26, "hole_masses_by_direction_mₑ": {"along b": 22, "at 12° from a": 24, "at 12° from the normal to the ab plane": 35}, "hole_density_of_states_mass_mₑ": 14, "effective_density_of_valence_states_at_300_K_per_cm3": 1.4e+21, "valence_top_at": "Γ", "distance_to_the_next_valence_band_of_its_spin_eV": 0.0, "distance_to_the_valence_top_of_the_other_spin_eV": 0.0}, "structure": {"cell": {"a": 8.905, "b": 8.951, "c": 15.255, "beta": 125.29}, "sites": [["Ni", "2a", 0.0122, 0.0452, 0.0106], ["Zr", "2a", 0.0957, 0.305, 0.5601], ["Zr", "2a", 0.3253, 0.2686, 0.2985], ["Zr", "2a", 0.5824, 0.2227, 0.0582], ["Zr", "2a", 0.8135, 0.223, 0.7816], ["P", "2a", 0.2045, 0.3705, 0.8196], ["P", "2a", 0.4153, -0.0005, 0.1683], ["P", "2a", 0.4954, 0.5003, 0.1848], ["P", "2a", 0.7134, 0.1271, 0.5282], ["P", "2a", 0.9248, 0.3353, 0.0361], ["P", "2a", 0.9858, 0.1421, 0.3251], ["O", "2a", 0.011, 0.2578, 0.4066], ["O", "2a", 0.052, 0.3316, 0.8339], ["O", "2a", 0.0918, 0.2501, 0.1298], ["O", "2a", 0.1438, 0.3214, 0.707], ["O", "2a", 0.156, 0.142, 0.3234], ["O", "2a", 0.2267, 0.0853, 0.6025], ["O", "2a", 0.2349, 0.4599, 0.3297], ["O", "2a", 0.3422, 0.3866, 0.6118], ["O", "2a", 0.3788, 0.286, 0.904], ["O", "2a", 0.417, 0.0959, 0.2509], ["O", "2a", 0.4198, 0.0921, 0.0859], ["O", "2a", 0.449, 0.416, 0.2529], ["O", "2a", 0.5137, 0.3959, 0.1131], ["O", "2a", 0.5621, 0.2354, 0.449], ["O", "2a", 0.5716, 0.1122, 0.7248], ["O", "2a", 0.6465, 0.0335, 0.0062], ["O", "2a", 0.6775, 0.4153, 0.7562], ["O", "2a", 0.7689, 0.3486, 0.0483], ["O", "2a", 0.782, 0.1757, 0.642], ["O", "2a", 0.8102, 0.1696, 0.2147], ["O", "2a", 0.8785, 0.135, 0.5187], ["O", "2a", 0.869, 0.2299, 0.9397], ["O", "2a", 0.9745, 0.5103, 0.5181], ["O", "2a", 0.9671, 0.0145, 0.8652]], "relaxed_in": "r²SCAN+U (U = 2.4 eV on Ni)", "starting_structure": "a calculated one from the Materials Project"}, "ground_state": {"method": "r²SCAN+U", "program": "dft", "energy_above_hull_meV_per_atom": 7, "magnetic_order": "ferromagnetic", "kind_of_order_is_decided_in_this_method": false}, "notes_on_the_results": {"notes": ["The conduction band comes within 0.02 eV of its bottom at Γ too.", "Electrons, whose edge lies at the zone-boundary point k = (0, 0.5, 0): 120 mₑ at 16° from the normal to the ab plane, 260 at 16° from a and 470 along b, with a harmonic mean of 210. Their band comes within 0.02 eV of that edge at Γ, where the gap counts as direct. Their density-of-states mass, that of one band with both spins which would hold as many carriers as all their valleys do, is 12.9 mₑ. At the edge's own wavevector, the next band of its spin lies 0.03 eV higher. Among the states within 0.1 eV of the edge, that vertical distance falls to zero. The other spin's edge lies about 1.69 eV higher.", "A check of the slopes at some points suggests that the interpolation makes the electrons about 9% too heavy.", "The remaining notes are on the crystal's structure and ground state.", "The crystal's relaxation moved far from the starting structure.", "The magnetic order is undecided, since the lowest states are too close to rank with confidence. The spins lie 7.7 Å or more apart and hardly couple, so they would be paramagnetic at all but the lowest temperatures."], "on_the_method": {"known_error": "We have no test on magnets or on bands as narrow as its electrons' and holes', whose masses depend strongly on the functional and the U, and whose real carriers often hop as small polarons."}}, "run_times": {"this_property": ["r²SCAN+U single point with band energies, 7 runs (70 atoms, 36 k-points, spin-polarised): from 93 s (bands at 22 k-points) to 10 min (bands at 160 k-points) on 16 vCPUs (AMD EPYC), summing to 46 min.", "BoltzTraP2, band interpolation and Boltzmann transport (70 atoms, 37 bands, 147 irreducible k-points): 5 s on 4 vCPUs (AMD EPYC).", "Together these used 12 vCPU-hours."]}}